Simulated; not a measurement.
{"formula": "LaPtH5", "space_group": "C2/c", "property": "relaxed structure and formation energy", "method": {"name": "r²SCAN", "program": "dft", "known_error": "On compounds other than oxides and halides in our tests, it missed measured formation enthalpies by 0.06 eV per atom and volumes by 1.6% on average. Its competing phases and elements may have used any of our builds. Put on one zero, their energies agreed within 0.13 meV per atom in nine of ten, but about one magnetic run in fifty ended in another state."}, "notes": ["A learned potential took the relaxation's first steps, and DFT finished it. No distortion of lower symmetry was looked for, except any that an order of spins or orbitals brings, so the crystal may be unstable against one.", "The values with spin–orbit coupling rest on a further run, with no atom moved. All the others leave it out.", "The hull is built from a list of measured and predicted phases of these elements, in the same method. Most of those were relaxed by a learned potential and then loosely by DFT, which in a few left the potential's cell as it was.", "In our tests the cohesive energies of 22 transition metals missed by 0.4 eV per atom on average, and a compound carries its elements' errors in proportion.", "The states at the Fermi level are averaged over about 0.1 eV.", "The formation energy leaves out zero-point energy, which matters with so much hydrogen.", "A label such as H1 counts that element's sites, in the structure's order.", "The formation energy is relative to double hcp La, fcc Pt and H₂ molecules.", "Our list of phases has no other structure of this formula, so none was compared."], "structure": {"cell": {"a": 8.203, "b": 4.73, "c": 8.193, "beta": 111.32}, "sites": [["La", "4c", 0.25, 0.25, 0], ["Pt", "4e", 0, 0.2513, 0.25], ["H", "4e", 0, 0.6258, 0.25], ["H", "8f", 0.0477, 0.2306, 0.4624], ["H", "8f", 0.2121, 0.2284, 0.2974]], "relaxed_in": "r²SCAN", "before_relaxation": {"source": "a guess, made by putting other elements into another crystal's structure, and relaxing or resizing it with learned potentials", "space_group": "C2/c", "cell": {"a": 8.147, "b": 4.71, "c": 8.174, "beta": 111.31}, "sites": [["La", "4c", 0.25, 0.25, 0], ["Pt", "4e", 0, 0.2464, 0.25], ["H", "4e", 0, 0.6295, 0.25], ["H", "8f", 0.0453, 0.2225, 0.4624], ["H", "8f", 0.2119, 0.2086, 0.2918]]}}, "values": {"formation_energy_eV_per_atom": -0.555, "energy_above_hull_meV_per_atom": 0, "cohesive_energy_eV_per_atom": 3.6, "band_gap_eV": 0.0, "states_at_fermi_level_per_eV_per_atom": 0.08, "unenhanced_sommerfeld_coefficient_mJ_per_K2_per_mol_of_atoms": 0.2, "density_g_per_cm3": 7.6, "volume_Å3_per_atom": 10.58, "magnetic_order": "none", "formation_energy_with_spin_orbit_eV_per_atom": -0.555, "band_gap_with_spin_orbit_eV": 0.0, "states_at_fermi_level_with_spin_orbit_per_eV_per_atom": 0.08, "dimensions_of_bonding": 3, "is_polar": false, "nearest_neighbours_Å": {"Pt–H": 1.64, "La–H": 2.39}, "neighbours": {"La": "14 H at 2.39 to 2.93 Å and 6 Pt (2 at 3.30, 2 at 3.31 and 2 at 3.38 Å)", "Pt": "5 H (4 at 1.64 and 1 at 1.77 Å) and 6 La (2 at 3.30, 2 at 3.31 and 2 at 3.38 Å) [PtH₅ square pyramid]", "H1": "1 Pt at 1.77 Å and 2 La at 2.39 Å", "H2": "1 Pt at 1.64 Å and 3 La (1 at 2.57, 1 at 2.76 and 1 at 2.92 Å)", "H3": "1 Pt at 1.64 Å and 3 La (1 at 2.57, 1 at 2.76 and 1 at 2.93 Å)"}, "lowest_mixture_of_other_formulas": [{"formula": "LaPtH4", "space_group": "Immm", "share_of_atoms": 0.857, "formation_energy_eV_per_atom": -0.629, "structure_is_from": "OQMD"}, {"formula": "H2", "share_of_atoms": 0.143}], "energy_above_that_mixture_meV_per_atom": -16}, "notes_on_the_results": {"notes": ["Through its 14 H, La shares faces with 2 La and 2 Pt, edges with 8 La and 4 Pt, and corners with 2 La. Through its 5 H, Pt shares faces with 2 La, and edges with 4 La.", "No moments survive from a start with parallel spins.", "It has no gap, as the valence and conduction bands overlap, by at least 0.46 eV.", "With spin–orbit coupling it has no gap, as the valence and conduction bands overlap by at least 0.43 eV. Without it there is none, as they overlap by at least 0.46 eV. The two overlaps come from different k-points, so a change in them needn't all be the coupling's."]}, "run_times": {"relaxation_and_ground_state": ["The learned potential PET-MAD, first guess at the structure, which DFT may not use (14 atoms): 19 s on 4 vCPUs (AMD EPYC).", "r²SCAN single point, 2 runs (14 atoms): 7 s (240 k-points, light settings) and 14 s (64 k-points, spin-polarised) on 4 vCPUs.", "r²SCAN single point, 2 runs (14 atoms): 6 s (576 k-points) and 11 s (240 k-points, spin-polarised, light settings) on 16 vCPUs (Intel Xeon).", "r²SCAN relaxation (14 atoms, 256 k-points, 7 steps): 17 s on 16 vCPUs (Intel Xeon).", "r²SCAN single point with band energies, 3 runs (14 atoms, 288 k-points): from 6 s (bands at 27 k-points) to 34 s (bands at 1,418 k-points) on 16 vCPUs (Intel Xeon), summing to 52 s.", "r²SCAN single point with density of states (14 atoms, 147 k-points, 1,176-point k-mesh for the density of states): 8 s on 16 vCPUs (Intel Xeon).", "r²SCAN+SOC single point with density of states (14 atoms, 147 k-points, 1,176-point k-mesh for the density of states): 21 s on 16 vCPUs (Intel Xeon).", "r²SCAN+SOC single point with band energies (14 atoms, 147 k-points, bands at 12 k-points): 12 s on 16 vCPUs (Intel Xeon).", "Together these used 37 vCPU-minutes."]}}